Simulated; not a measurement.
{"formula": "RbLiScBr5", "space_group": "C2/c", "property": "refractive index and optical absorption", "method": {"name": "r²SCAN+rVV10 by independent particles, moved to HSE06's gap, without excitons, local fields, phonons or spin–orbit coupling", "program": "dft", "known_error": "In our tests on 54 crystals with direct gaps over 1.2 eV, it missed the refractive index measured below the gap by 3% on average, while Abbe numbers were about a quarter too high, and absorption near the edge was often only half the measured."}, "notes": ["The onsets rest on HSE06's gap, which is too narrow in such halides, and leave out excitons, which lower a real edge and so take back part of that error. In our tests on five, that gap lay from 1.5 eV under the measured edge of absorption to 0.3 above it.", "Coordinates of k are in the reciprocal axes of the conventional cell.", "The remaining notes are on the crystal's structure and ground state.", "The gap of a halide in r²SCAN+rVV10 is typically 25 to 35% too narrow, by our tests."], "caution": "Some of these results are doubtful; see the notes after them.", "values": {"refractive_index_at_long_wavelengths": 1.8, "electronic_permittivity": 3.25, "refractive_index_at_589_nm": 1.85, "refractive_index_at_589_nm_by_polarisation": {"at 7° from c": 1.84, "nearly perpendicular to the bc plane": 1.85, "along b": 1.86}, "birefringence_at_long_wavelengths": 0.013, "birefringence_at_589_nm": 0.014, "abbe_number": 22, "onset_of_direct_absorption_at_1_per_μm_eV": 4.43, "onset_above_band_gap_eV": 0.15, "onset_of_direct_absorption_at_10_per_μm_eV": 4.64, "direct_absorption_at_589_nm_per_μm": 0, "efficiency_of_an_ideal_solar_cell_0.5_μm_thick_by_direct_absorption_percent": 0.0}, "structure": {"cell": {"a": 8.838, "b": 12.197, "c": 9.927, "beta": 109.83}, "sites": [["Rb", "4e", 0, 0.3528, 0.25], ["Li", "4e", 0, 0.6866, 0.25], ["Sc", "4a", 0, 0, 0], ["Br", "4e", 0, 0.0753, 0.25], ["Br", "8f", 0.1079, 0.1958, 0.5996], ["Br", "8f", 0.2007, 0.4293, 0.9475]], "relaxed_in": "r²SCAN+rVV10", "starting_structure": "a calculated one from the Alexandria database"}, "ground_state": {"method": "r²SCAN+rVV10", "program": "dft", "energy_above_hull_meV_per_atom": 43, "magnetic_order": "none"}, "notes_on_the_results": {"notes": ["Every transition is moved up by 0.96 eV, which makes the least direct gap 4.29 eV, as in HSE06. That is also its band gap.", "The transition across r²SCAN+rVV10's least direct gap, at a point near k = (0, 0.22, 0), is weak: its Kane energy 2|p|²/m is 0.05 eV, as a mean over polarisations. The first transition at that point whose mean Kane energy is 1 eV or more lies 0.72 eV higher.", "The polarisations' onsets lie close together: their spread, from where one reaches 1 per μm to where all do, is 0.03 eV.", "Up to 11 eV, the mean ε₂, smoothed by 0.1 eV, has peaks of 4.3 at 4.9 eV, 2.3 at 6.2 eV, 2.3 at 7.4 eV and 2.2 at 8.0 eV.", "Spin–orbit coupling, which is left out, narrows the band gap by 0.08 eV, and may move the onsets by as much."]}, "run_times": {"this_property": ["HSE06 single point with band energies (16 atoms, 12 k-points, bands at 6 k-points): 26 s on 16 vCPUs (Intel Xeon).", "r²SCAN+rVV10 single point with independent-particle optics (16 atoms, 45 k-points, 156 bands, k·p interpolation between the k-points): 36 s on 16 vCPUs (Intel Xeon).", "r²SCAN+rVV10 single point with independent-particle optics (16 atoms, 45 k-points, 1 k-point for the optics, 47 empty bands): 19 s on 16 vCPUs (Intel Xeon).", "Together these used 22 vCPU-minutes."]}}